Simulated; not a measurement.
{"formula": "CoS2O6F2", "space_group": "P-3", "property": "one free layer's structure and bands, and the energy to peel it off the crystal", "method": {"name": "r²SCAN+U+rVV10 (U = 2.3 eV on Co), with HSE06 for the gap that is marked so", "program": "dft", "known_error": "Layers with moments or a Hubbard U are all but untested against measurement, and in our tests of r²SCAN+rVV10 on others its exfoliation energies lay within the wide scatter of measurements for three crystals and 35% under the one measurement for a fourth, the gaps of 11 monolayers were on average a fifth narrower than tunnelling spectra give on a substrate (which itself narrows them), and the ionisation energies of three dichalcogenides were within 0.15 eV of the usual values on a substrate, so that with the narrow gaps their affinities came out 0.4 to 0.6 eV too large, while wide-gap BN's ionisation energy was 1.5 eV too small. Those tests were all without HSE06."}, "notes": ["The layer's gap and levels depend on the Hubbard U, and on the program: in our tests on three such layers, two programs' gaps differed by 0.03 to 0.5 eV.", "The layer's values leave out spin–orbit coupling.", "The free layer keeps the order of spins that it has within the crystal, and no other was tried.", "The shortest contact between the crystal's layers is F–F.", "The layer was relaxed with about 14 Å of vacuum between its images, keeping its symmetry, and wasn't tested for distortions or unstable vibrations. Its cell is converged to about 0.3% by its stress, with any steps made between relaxations in fixed cells.", "The space group and the ground state are the bulk crystal's, as are the sizes of the errors in the later notes, though their warnings about the method hold for the layer too.", "The remaining notes are on the crystal's structure and ground state.", "In our tests on oxides, the gap in r²SCAN with a U missed measured ones by 0.5 eV on average, and was about as often too wide as too narrow.", "r²SCAN+U+rVV10 can choose the wrong magnetic order, or give one to a crystal that really has none."], "caution": "Some of these results are doubtful; see the notes after them.", "values": {"exfoliation_energy_meV_per_Å2": 12.3, "exfoliation_energy_meV_per_atom": 24, "layer_band_gap_eV": 3.76, "layer_gap_is_direct": null, "layer_least_direct_gap_within_one_spin_eV": 3.85, "layer_least_direct_gap_at": "M", "layer_band_gap_hse06_eV": 4.93, "layer_ionisation_energy_eV": 7.56, "layer_electron_affinity_eV": 3.8, "layer_magnetic_order": "ferromagnetic", "layer_net_moment_μB_per_formula_unit": 3.0, "layer_thickness_between_outermost_nuclei_Å": 6.21, "layer_strain_when_freed_percent": -0.4, "layer_spacing_in_the_crystal_Å": 6.66, "shortest_contact_between_layers_Å": 2.9}, "structure": {"free_layer": {"layer_group_in_its_standard_setting": "p-3", "cell": {"a": 4.94, "b": 4.94, "gamma": 120.0}, "columns": ["element", "x", "y", "height_Å", "moment_within_its_sphere_μB"], "atoms": [["Co", 0.0, 0.0, 0.0, 2.65], ["S", 0.3333, 0.6667, -1.552, 0.01], ["S", 0.6667, 0.3333, 1.552, 0.01], ["O", 0.0629, 0.3692, -1.213, 0.02], ["O", 0.3063, 0.9371, -1.213, 0.02], ["O", 0.6308, 0.6937, -1.213, 0.02], ["O", 0.3692, 0.3063, 1.213, 0.02], ["O", 0.6937, 0.0629, 1.213, 0.02], ["O", 0.9371, 0.6308, 1.213, 0.02], ["F", 0.3333, 0.6667, -3.107, 0.01], ["F", 0.6667, 0.3333, 3.107, 0.01]], "relaxed_in": "r²SCAN+U+rVV10 (U = 2.3 eV on Co)"}, "bulk_crystal": {"cell": {"a": 4.958, "c": 6.661}, "sites": [["Co", "1a", 0, 0, 0], ["S", "2d", "1/3", "2/3", 0.2318], ["O", "6g", 0.0652, 0.3692, 0.1812], ["F", "2d", "1/3", "2/3", 0.4655]], "relaxed_in": "r²SCAN+U+rVV10 (U = 2.3 eV on Co)", "starting_structure": "a guess, made by putting other elements into another crystal's structure, and relaxing or resizing it with learned potentials"}}, "ground_state": {"method": "r²SCAN+U+rVV10", "program": "dft", "energy_above_hull_meV_per_atom": 0, "magnetic_order": "ferromagnetic", "kind_of_order_is_decided_in_this_method": false}, "notes_on_the_results": {"notes": ["The layer's gap comes out indirect, with its valence top at M and its conduction bottom at Γ, but by under 0.1 eV, too little for the method to settle.", "In HSE06, by the DFT code, at the same positions and without spin–orbit coupling, the layer's gap is 4.93 eV. The crystal's gap in HSE06 is 4.91 eV.", "Its electrons with a Hubbard U keep the orbitals that they fill in the crystal.", "The remaining notes are on the crystal's structure and ground state.", "The magnetic order is undecided, since the lowest states are too close to rank with confidence."]}, "run_times": {"this_property": ["r²SCAN+U+rVV10 single point, 6 runs (11 atoms, spin-polarised): from 12 s (100 k-points) to 55 s (25 k-points, cell with vacuum) on 4 vCPUs (AMD EPYC), summing to 2.6 min.", "r²SCAN+U+rVV10 single point (11 atoms, 100 k-points, spin-polarised): 9 s on 16 vCPUs (AMD EPYC).", "r²SCAN+U+rVV10 relaxation in a fixed cell, 3 runs (11 atoms, 25 k-points, spin-polarised, cell with vacuum): from 15 s (5 steps) to 22 s (6 steps) on 16 vCPUs (AMD EPYC), summing to 57 s.", "r²SCAN+U+rVV10 single point with band energies, 2 runs (11 atoms, 25 k-points, spin-polarised, cell with vacuum): 30 s (bands at 44 k-points) and 46 s (bands at 52 k-points) on 16 vCPUs (AMD EPYC).", "HSE06 single point with band energies, 2 runs (11 atoms, spin-polarised): 19 s (36 k-points, bands at 1 k-point) and 22 s (16 k-points, bands at 2 k-points, cell with vacuum) on 16 vCPUs (AMD EPYC).", "Together these used 59 vCPU-minutes."]}}